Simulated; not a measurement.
{"formula": "RbTlTcCl6", "space_group": "P-31c", "property": "Bader charges", "method": {"name": "r²SCAN+rVV10, with Bader's analysis of the density", "program": "our DFT code", "known_error": "In our tests on over 100 crystals, our DFT code's and VASP's mean charges of an element differed by 0.01 e in the median, and by about 0.3 e at most, in perchlorates, where our DFT code's match a calculation with all the electrons."}, "notes": ["A Bader charge is not an oxidation state: in a salt it's usually smaller, and in an alloy it also counts how the atoms share the space.", "Our own script averages the atoms' charges, and gives any maximum of the density on a bond between two like atoms of a non-metal or metalloid to those atoms.", "The values leave out spin–orbit coupling.", "The remaining notes are on the crystal's structure and ground state.", "Without a U, the gap in r²SCAN+rVV10 of a compound with moments on an open d shell can be several times too narrow.", "r²SCAN+rVV10 can choose the wrong magnetic order, or give one to a crystal that really has none."], "structure": {"cell": {"a": 7.716, "c": 10.48}, "sites": [["Rb", "2c", "1/3", "2/3", 0.25], ["Tl", "2b", 0, 0, 0], ["Tc", "2d", "2/3", "1/3", 0.25], ["Cl", "12i", 0.0869, 0.4125, 0.6201]], "relaxed_in": "r²SCAN+rVV10", "starting_structure": "a calculated one from the Alexandria database"}, "values": {"mean_charges_e": {"Rb": 0.89, "Tl": 0.79, "Tc": 1.73, "Cl": -0.57}, "mean_basin_volumes_Å3": {"Rb": 29.7, "Tl": 33.6, "Tc": 12.4, "Cl": 31.3}}, "ground_state": {"method": "r²SCAN+rVV10", "program": "our DFT code", "energy_above_hull_meV_per_atom": 105, "magnetic_order": "antiferromagnetic"}, "notes_on_the_results": {"notes": ["The basins leave out 2% of the cell, where the density is under 0.001 electrons per bohr³."]}, "run_times": {"this_property": ["Our DFT code, r²SCAN+rVV10 single point with Bader charges (18 atoms, 81 k-points, spin-polarised): 50 s on 16 vCPUs (Intel Xeon)."]}}